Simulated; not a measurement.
{"material": "amorphous La₀.₇Ca₀.₃O₁.₃₅ on 4H-SiC", "family": "amorphous insulators on GaN and silicon carbide", "design": {"channel": "4H-SiC", "host": "La", "guest": "Ca", "share": 0.3, "nitrogen": 0}, "what": "one cell of amorphous La₀.₇Ca₀.₃O₁.₃₅", "formula": "Ca12La28O54", "method": "Quenched from the melt with the learned potential PET-MAD, which also gave the vibrations, and relaxed with its cell in r²SCAN (our DFT code). The gap with vibrations is from one snapshot, so its difference from the gap at rest is noisy. A gap is at Γ. It passes over one filled level for every 20 anions, and up to as many empty ones that are spread over fewer than ten atoms. The optical permittivity is from r²SCAN in VASP.", "check_against_measurements": {"summary": "Barriers for holes were compared with 18 photoemission values from three groups, mostly of simple oxides on GaN. A change of insulator within one group's values was 0.63 eV off, against 1.03 eV for predicting no change, but among the metal oxides alone it was hardly better than predicting no change. Barriers for electrons failed the same check (1.6 eV off, no better than no change), and oxynitrides, the interface's own dipole and the other properties are unchecked.", "properties": {"barrier for holes": {"bar": "missed, with an error in a change of 0.63 eV, where 0.5 was allowed and predicting no change gives 1.03", "least_change_taken_as_resolved": "0.65 eV"}}, "failed": {"barrier for electrons": "an error in a change of 1.63 eV, against a bar of 0.50 and 1.60 for predicting no change"}}, "known_limit": "Against 12 measured cases on GaN and SiC, ten of this method's conduction edges were within about 0.8 eV, as often high as low. MgO's was about 3 eV too low, and that of an oxide of Al and Ti 1.5 eV too high. So a change in the barrier for electrons between insulators was no better than predicting none.", "caveats": ["By our own rule, a cell is partly crystallised if its cations' strongest Bragg peak is over half a perfect crystal's. Glassy ones have 0.15 to 0.4 of it, and some lie between.", "The hybrid's gaps of these glasses can miss those of real films by about 2 eV either way. Silica's is 9.9 eV against a measured 8.9 (Afanas'ev and Stesmans, 2000), and MgO's barriers on GaN are 2.3 eV for holes and 0.1 for electrons, against a measured 1.2 and 2.8 (Supardan and colleagues, 2019)."], "quench_ps": 13.8, "partly_crystallised": false, "density_g_cm3": 5.194, "optical_permittivity_zz": 3.922, "gap_ev": {"r2scan": 3.381, "hse06": 4.354, "dielectric_dependent_pbe0": 5.133, "dielectric_dependent_pbe0_with_vibrations": 4.985}, "cations": {"Ca": {"anions_around": 5.25, "median_bond_angstrom": 2.324}, "La": {"anions_around": 6.071, "median_bond_angstrom": 2.442}}, "largest_force_left_ev_angstrom": 0.167, "structure_from_learned_potential": {"lattice_angstrom": [[11.87, 0.0, 0.0], [0.0, 11.87, 0.0], [0.0, 0.0, 11.87]], "sites_fractional": [["O", 0.0175, 0.8325, 0.1211], ["Ca", 0.6892, 0.2526, 0.355], ["La", 0.691, 0.9956, 0.8817], ["La", 0.1367, 0.5159, 0.3642], ["La", 0.3495, 0.5362, 0.6013], ["La", 0.488, 0.1401, 0.1287], ["O", 0.3257, 0.7853, 0.1735], ["O", 0.015, 0.0945, 0.8684], ["Ca", 0.8551, 0.5048, 0.7998], ["O", 0.8226, 0.3665, 0.6569], ["La", 0.3798, 0.3533, 0.8887], ["La", 0.9106, 0.0036, 0.4961], ["La", 0.8133, 0.5017, 0.2223], ["O", 0.0384, 0.2212, 0.5963], ["O", 0.5404, 0.5764, 0.4835], ["La", 0.6585, 0.4619, 0.5996], ["O", 0.4791, 0.4283, 0.7097], ["Ca", 0.9903, 0.9074, 0.785], ["La", 0.228, 0.2753, 0.1892], ["O", 0.5266, 0.2664, 0.9864], ["O", 0.3052, 0.3308, 0.5341], ["O", 0.4184, 0.3191, 0.2027], ["O", 0.8584, 0.5136, 0.0067], ["La", 0.9582, 0.1609, 0.2501], ["Ca", 0.5429, 0.4263, 0.102], ["O", 0.9236, 0.6906, 0.7949], ["La", 0.4893, 0.6382, 0.8349], ["La", 0.7013, 0.7105, 0.4336], ["Ca", 0.1807, 0.1808, 0.4703], ["O", 0.2507, 0.504, 0.7774], ["O", 0.7405, 0.1784, 0.86], ["La", 0.2357, 0.9699, 0.2479], ["O", 0.9916, 0.3674, 0.8386], ["Ca", 0.1812, 0.7936, 0.0459], ["Ca", 0.4382, 0.8673, 0.0172], ["O", 0.4452, 0.514, 0.9721], ["La", 0.4977, 0.0046, 0.4142], ["O", 0.6891, 0.3429, 0.1812], ["O", 0.5918, 0.9798, 0.0486], ["La", 0.2015, 0.0958, 0.9195], ["O", 0.875, 0.8091, 0.4793], ["O", 0.8263, 0.1023, 0.1003], ["O", 0.1168, 0.7136, 0.4132], ["O", 0.3372, 0.0224, 0.0616], ["La", 0.7493, 0.7604, 0.7163], ["La", 0.7817, 0.2735, 0.0254], ["O", 0.3482, 0.8827, 0.4079], ["O", 0.4799, 0.5621, 0.2206], ["O", 0.6739, 0.5926, 0.7847], ["O", 0.0945, 0.8039, 0.6613], ["O", 0.6254, 0.8192, 0.5719], ["La", 0.4557, 0.4205, 0.3649], ["O", 0.4536, 0.0432, 0.5992], ["La", 0.4408, 0.233, 0.6318], ["Ca", 0.3277, 0.5934, 0.0945], ["O", 0.0977, 0.2933, 0.3448], ["O", 0.358, 0.7142, 0.6831], ["O", 0.8008, 0.7117, 0.206], ["O", 0.5582, 0.2983, 0.4882], ["O", 0.6137, 0.0891, 0.2779], ["O", 0.9389, 0.3315, 0.1411], ["O", 0.9514, 0.5604, 0.3363], ["O", 0.1137, 0.095, 0.1387], ["Ca", 0.4724, 0.8673, 0.666], ["La", 0.9244, 0.3678, 0.4872], ["O", 0.1947, 0.472, 0.1736], ["Ca", 0.9845, 0.67, 0.5712], ["Ca", 0.9716, 0.9959, 0.0303], ["La", 0.9047, 0.7086, 0.001], ["O", 0.1063, 0.0048, 0.4196], ["La", 0.1842, 0.7002, 0.8036], ["O", 0.7905, 0.6179, 0.5856], ["O", 0.3371, 0.7252, 0.9392], ["O", 0.5658, 0.8358, 0.8306], ["La", 0.9676, 0.7772, 0.3016], ["O", 0.2164, 0.2939, 0.9939], ["O", 0.2876, 0.2168, 0.7707], ["La", 0.7196, 0.9372, 0.1984], ["O", 0.8816, 0.9712, 0.2998], ["O", 0.8565, 0.1878, 0.4195], ["O", 0.0959, 0.6336, 0.9836], ["La", 0.4242, 0.7166, 0.3306], ["O", 0.341, 0.1122, 0.3081], ["Ca", 0.1922, 0.8522, 0.5122], ["O", 0.5868, 0.843, 0.3216], ["O", 0.3209, 0.5593, 0.4085], ["La", 0.1384, 0.3555, 0.7055], ["O", 0.0749, 0.4893, 0.5673], ["O", 0.1434, 0.8988, 0.8991], ["La", 0.0572, 0.4381, 0.0143], ["O", 0.8405, 0.8867, 0.9314], ["O", 0.7544, 0.4308, 0.4041], ["La", 0.8948, 0.1918, 0.7437], ["O", 0.8454, 0.9956, 0.6895]]}, "structure_after_r2scan": {"lattice_angstrom": [[12.282, -0.325, -0.051], [-0.325, 10.86, 0.284], [-0.051, 0.284, 12.565]], "sites_fractional": [["O", 0.9824, 0.7642, 0.1356], ["Ca", 0.6934, 0.2438, 0.3702], ["La", 0.6904, 0.9809, 0.9307], ["La", 0.1435, 0.5446, 0.3117], ["La", 0.3653, 0.5163, 0.5918], ["La", 0.5097, 0.1674, 0.1402], ["O", 0.2899, 0.7808, 0.1851], ["O", 0.0678, 0.1392, 0.8117], ["Ca", 0.8744, 0.5141, 0.7352], ["O", 0.8195, 0.346, 0.6356], ["La", 0.3943, 0.3524, 0.9024], ["La", 0.9465, 0.0328, 0.4883], ["La", 0.8004, 0.51, 0.2408], ["O", 0.0393, 0.2195, 0.564], ["O", 0.5225, 0.5488, 0.4698], ["La", 0.6494, 0.412, 0.5813], ["O", 0.4935, 0.411, 0.7074], ["Ca", 0.0251, 0.9074, 0.7835], ["La", 0.2318, 0.2848, 0.1692], ["O", 0.5773, 0.2849, 0.997], ["O", 0.2838, 0.3032, 0.5856], ["O", 0.4007, 0.3596, 0.1188], ["O", 0.7545, 0.5333, 0.0659], ["La", 0.9474, 0.1786, 0.2249], ["Ca", 0.5744, 0.4766, 0.0881], ["O", 0.9305, 0.7202, 0.7425], ["La", 0.5751, 0.6106, 0.8024], ["La", 0.6816, 0.7055, 0.4539], ["Ca", 0.1938, 0.2172, 0.4434], ["O", 0.2608, 0.472, 0.77], ["O", 0.7397, 0.1621, 0.8485], ["La", 0.2346, 0.977, 0.256], ["O", 0.9189, 0.3672, 0.8678], ["Ca", 0.144, 0.7363, 0.0547], ["Ca", 0.4025, 0.8739, 0.0542], ["O", 0.474, 0.5437, 0.9459], ["La", 0.5133, 0.0022, 0.4354], ["O", 0.6213, 0.3533, 0.2333], ["O", 0.5723, 0.9587, 0.0782], ["La", 0.202, 0.0878, 0.9403], ["O", 0.8797, 0.8042, 0.5022], ["O", 0.8095, 0.0913, 0.0807], ["O", 0.1315, 0.731, 0.4221], ["O", 0.3364, 0.0557, 0.0965], ["La", 0.7783, 0.8168, 0.6891], ["La", 0.7714, 0.3034, 0.9909], ["O", 0.352, 0.9027, 0.3826], ["O", 0.4764, 0.5826, 0.2107], ["O", 0.7469, 0.5829, 0.8474], ["O", 0.1506, 0.8187, 0.676], ["O", 0.6211, 0.8767, 0.557], ["La", 0.4629, 0.3953, 0.3349], ["O", 0.3915, 0.0036, 0.5896], ["La", 0.4216, 0.1938, 0.6531], ["Ca", 0.3507, 0.579, 0.0788], ["O", 0.1033, 0.3235, 0.3165], ["O", 0.3964, 0.6889, 0.689], ["O", 0.7727, 0.7152, 0.2855], ["O", 0.5467, 0.2441, 0.4877], ["O", 0.6173, 0.0835, 0.2871], ["O", 0.9163, 0.3556, 0.1195], ["O", 0.9595, 0.5497, 0.3456], ["O", 0.0984, 0.1007, 0.1358], ["Ca", 0.489, 0.8666, 0.6805], ["La", 0.936, 0.3831, 0.4841], ["O", 0.1813, 0.5095, 0.1318], ["Ca", 0.0277, 0.6977, 0.585], ["Ca", 0.961, 0.9545, 0.0556], ["La", 0.8752, 0.6698, 0.9564], ["O", 0.1248, 0.0199, 0.4168], ["La", 0.2289, 0.6784, 0.8024], ["O", 0.7069, 0.6118, 0.6296], ["O", 0.306, 0.7397, 0.9563], ["O", 0.615, 0.8354, 0.8064], ["La", 0.9585, 0.7784, 0.3239], ["O", 0.2138, 0.3026, 0.9738], ["O", 0.3438, 0.1688, 0.8186], ["La", 0.7053, 0.9227, 0.2193], ["O", 0.8882, 0.9737, 0.2874], ["O", 0.868, 0.2022, 0.3962], ["O", 0.065, 0.6123, 0.9288], ["La", 0.4069, 0.7088, 0.3284], ["O", 0.3338, 0.1918, 0.3082], ["Ca", 0.2322, 0.8903, 0.5225], ["O", 0.5698, 0.828, 0.3395], ["O", 0.3102, 0.5054, 0.3938], ["La", 0.138, 0.3211, 0.7063], ["O", 0.035, 0.4882, 0.6274], ["O", 0.1012, 0.9048, 0.9493], ["La", 0.0579, 0.417, 0.9927], ["O", 0.8484, 0.8771, 0.9211], ["O", 0.7492, 0.4404, 0.4223], ["La", 0.8894, 0.1898, 0.7468], ["O", 0.8916, 0.9979, 0.6686]]}, "run_times": ["r²SCAN and HSE06 on the channel's crystal in our DFT code (8 atoms): 8 s on 16 vCPUs (Intel Xeon).", "melt, quench and vibrations of the glass with PET-MAD, 6 runs (94 atoms): 1,163 to 2,725 s each on 4 vCPUs (AMD EPYC, Intel Xeon).", "r²SCAN relaxation of the glass in our DFT code, 6 runs (94 atoms): 136 to 873 s each on 16 vCPUs (AMD EPYC, Intel Xeon).", "levels of the glass in our DFT code, once with HSE06 and twice with dielectric-dependent PBE0, 6 runs (94 atoms): 455 to 808 s each on 16 vCPUs (AMD EPYC, Intel Xeon).", "melt and quench of the insulator on the channel with PET-MAD, 10 runs (267 atoms): 797 to 1,412 s each on 16 vCPUs (AMD EPYC, Intel Xeon).", "r²SCAN relaxation of the stack in our DFT code, 10 runs (363 atoms): 233 to 572 s each on 16 vCPUs (AMD EPYC, Intel Xeon)."]}